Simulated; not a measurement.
{"formula": "Na2PdC2", "space_group": "P-3m1", "property": "electric field gradients and quadrupole couplings", "method": {"name": "r²SCAN", "program": "dft", "known_error": "In our tests on 74 crystals, 83 quadrupole couplings of various elements lay typically 10% from the measured ones, and within 25% four times in five, though small ones can be far off."}, "notes": ["The gradients are for atoms at rest. Vzz is the tensor's principal value of largest size. A coupling is the size of eQVzz/h, for the isotope's tabulated quadrupole moment Q (Stone, IAEA, INDC(NDS)-0833, 2021).", "The remaining notes are on the crystal's structure and ground state.", "In an intermetallic compound, boride, carbide or silicide of a transition metal, the gap in r²SCAN can be too wide as well as too narrow."], "structure": {"cell": {"a": 4.44, "c": 5.245}, "sites": [["Na", "2d", "1/3", "2/3", 0.2812], ["Pd", "1a", 0, 0, 0], ["C", "2c", 0, 0, 0.3799]], "relaxed_in": "r²SCAN", "starting_structure": "a calculated one from the Materials Project"}, "values": {"sites": {"Na": {"Vzz_1e21_V_per_m2": 1.14, "asymmetry": 0.0, "Vzz_axis": "along c", "isotope": "23Na", "quadrupole_coupling_size_MHz": 2.87, "highest_NQR_line_MHz": 1.44}, "Pd": {"Vzz_1e21_V_per_m2": null}, "C": {"Vzz_1e21_V_per_m2": -5.12, "asymmetry": 0.0}}}, "ground_state": {"method": "r²SCAN", "program": "dft", "energy_above_hull_meV_per_atom": 23, "magnetic_order": "none"}, "notes_on_the_results": {"notes": ["In 10²¹ V/m², Vzz comes out as −31.6 (asymmetry 0.00) at Pd. That isn't given as a value, since it's what is left of large parts that cancel, on which our codes have disagreed."]}, "run_times": {"this_property": ["r²SCAN single point with electric field gradients (5 atoms, 525 k-points): 5 s on 4 vCPUs (AMD EPYC)."]}}